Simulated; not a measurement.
{"formula": "SrAg2P4O12", "space_group": "P4/nbm", "property": "core-level shift in X-ray photoemission", "of": {"line": "O 1s", "reference": "IrO₂, in space group 136"}, "method": {"name": "r²SCAN without spin–orbit coupling, with a core electron taken out of one atom in a supercell of 76 atoms, and the valence electrons relaxed (ΔSCF). Our own script subtracts the reference crystal's result", "program": "VASP 6.6.1, with our DFT code and pydefect 0.10.1 for a charged supercell's images", "known_error": "In our tests on 16 lines of oxides with a gap, 11 shifts were 0.4 to 1.5 eV above the measured ones, by 1.1 on average, and the others, which were Ti's and those of the narrow-gap Bi₂O₂Se, were up to 0.8 below them."}, "notes": ["The hole leaves the supercell charged. The screening part includes a correction of +0.73 eV for its periodic images, with the electrons' permittivity of 2.8 that our DFT code gives in r²SCAN.", "Counted from the valence band's top, as the known error's measurements of such crystals are too, a shift tells as much of that top as of the atom's charge. Counted from the Fermi level, as most spectra are, the line would lie higher by up to that top's real distance from the conduction band. The top is r²SCAN's, whose error differs between kinds of state, so a small shift between two crystals with unlike tops may be the functional's.", "The sites of O are numbered as the structure lists them, and a value without a site is the mean over its atoms.", "A positive shift is a higher binding energy than the reference's. The initial-state part is from the level's depth in the ground state, and the screening part is positive where the hole is screened less well than in the reference. Satellites, vibrations and surfaces are left out.", "The level's depth is from the crystal's own cell, and the screening part from two runs of the supercell with the same settings, with the hole and without. There the hole's atom is a species of its own, and the others may have softer PAW files.", "The reference was calculated at its measured structure.", "The remaining notes are on the crystal's structure and ground state.", "r²SCAN puts Cu's and Ag's filled d levels too high, so such a compound's gap is typically 0.8 to 1.5 eV too narrow, and can close."], "values": {"binding_energy_from_the_valence_band_top_eV": 531.13, "binding_energy_shift_eV": 1.13, "initial_state_part_eV": -1.67, "screening_part_eV": 2.8, "binding_energy_from_the_valence_band_top_by_site_eV": {"O1": 532.42, "O2": 530.48}, "binding_energy_shift_by_site_eV": {"O1": 2.42, "O2": 0.48}, "initial_state_part_by_site_eV": {"O1": -0.46, "O2": -2.28}, "screening_part_by_site_eV": {"O1": 2.88, "O2": 2.76}, "counted_from": "the valence band's top", "reference_counted_from": "the Fermi level"}, "structure": {"origin_choice": 2, "cell": {"a": 9.918, "c": 5.122}, "sites": [["Ag", "4e", 0, 0, 0], ["Sr", "2a", 0.25, 0.25, 0], ["P", "8l", 0.5374, 0.25, 0.5], ["O", "8m", 0.1397, 0.8603, 0.3799], ["O", "16n", 0.0378, 0.1929, 0.2744]], "relaxed_in": "r²SCAN", "starting_structure": "a guess, made by putting other elements into another crystal's structure, and relaxing or resizing it with learned potentials"}, "ground_state": {"method": "r²SCAN", "program": "our DFT code", "energy_above_hull_meV_per_atom": 0, "magnetic_order": "none"}, "run_times": {"this_property": ["Our DFT code, r²SCAN DFPT permittivity and Born charges with their ground state (38 atoms, 24 k-points, further k-points of its own for the field's response): 27 s on 16 vCPUs (AMD EPYC).", "pydefect, image-charge correction: 1 s on 4 vCPUs (Intel Xeon).", "Its runs, timed or not, include those on its reference."]}}